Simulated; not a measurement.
{"formula": "ZnV2Te4", "space_group": "I4_1/amd", "property": "Bader charges", "method": {"name": "r²SCAN+rVV10, with Bader's analysis of the density", "program": "our DFT code", "known_error": "In our tests on over 100 crystals, our DFT code's and VASP's mean charges of an element differed by 0.01 e in the median, and by about 0.3 e at most, in perchlorates, where our DFT code's match a calculation with all the electrons."}, "notes": ["A Bader charge is not an oxidation state: in a salt it's usually smaller, and in an alloy it also counts how the atoms share the space.", "Our own script averages the atoms' charges, and gives any maximum of the density on a bond between two like atoms of a non-metal or metalloid to those atoms.", "Electrons between the atoms, as in an electride, count as an atom's unless the density has a maximum there.", "The values leave out spin–orbit coupling.", "The remaining notes are on the crystal's structure and ground state.", "r²SCAN+rVV10 can give a metal moments that are too large, or that the real one lacks, and can choose the wrong order."], "structure": {"origin_choice": 2, "cell": {"a": 7.902, "c": 11.761}, "sites": [["Zn", "4a", 0, 0.75, 0.125], ["V", "8d", 0, 0, 0.5], ["Te", "16h", 0, 0.0064, 0.2645]], "relaxed_in": "r²SCAN+rVV10", "starting_structure": "a calculated one from the Open Quantum Materials Database"}, "values": {"mean_charges_e": {"Zn": 0.57, "V": 1.17, "Te": -0.73}, "mean_basin_volumes_Å3": {"Zn": 16.8, "V": 12.2, "Te": 35.6}}, "ground_state": {"method": "r²SCAN+rVV10", "program": "our DFT code", "energy_above_hull_meV_per_atom": 59, "magnetic_order": "ferromagnetic"}, "notes_on_the_results": {"notes": ["The remaining notes are on the crystal's structure and ground state.", "The crystal's relaxation began in space group Fd-3m with 14 atoms in the primitive cell, and didn't keep that symmetry.", "Spin–orbit coupling takes the ground state's density of states at the Fermi level from 0.16 to 0.32 per eV per atom."]}, "run_times": {"this_property": ["Our DFT code, r²SCAN+rVV10 single point with Bader charges (14 atoms, 245 k-points, spin-polarised): 41 s on 16 vCPUs (AMD EPYC)."]}}